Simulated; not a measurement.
{"formula": "Rh2PtBi4", "space_group": "Fdd2", "property": "orbital make-up of the electronic states", "method": {"name": "r²SCAN, with Löwdin's projections of the states", "program": "our DFT code", "known_error": "In our tests on 61 crystals, our DFT code and VASP agreed within 0.05 eV on a centre and 1 point on a share nine times in ten, but another choice of orbitals often changes a share by 10 to 60% of itself, and typically moves a centre by 0.1 eV, or by 0.3 for an early metal's d and 0.7 for a metal's p."}, "notes": ["Our DFT code projects the states on free atoms' orbitals, made orthogonal by Löwdin's method, and our own script averages over energy, so counts and shares are approximate.", "A shell's centre is the mean energy of the middle 80% of its filled states, over all its element's atoms, and its marks are the means around their 10% and 90% points. Its count includes its share of the bonds, so a formally empty shell has one too.", "Energies are from the Fermi level, and states are counted down to −12 eV, or −17 for Bi 6s and Bi 6p. A shell may have gaps between its marks, so its centre is a mean and needn't be a level. Weight in a distant band can pull a mark far out, and the centre too.", "Densities of states are of both spins, and are converged to about 5%, except beside narrow peaks and in dips. Those at the Fermi level are averaged over about 0.1 eV, so beside a steep edge they take in its tail.", "The rest of the states lies in shells that aren't named, such as most elements' outer s, or in no orbital, as between the atoms. Most metals' empty p shells aren't projected on, so their neighbours' counts and shares take in part of that weight.", "These states are calculated without spin–orbit coupling, which would split Bi 6p and Pt 5d."], "structure": {"cell": {"a": 11.408, "b": 14.111, "c": 8.268}, "sites": [["Rh", "16b", -0.0011, 0.2453, 0], ["Pt", "8a", 0, 0, 0.7636], ["Bi", "16b", 0.1215, 0.4206, 0.9945], ["Bi", "16b", 0.1241, 0.1675, 0.2583]], "relaxed_in": "r²SCAN", "starting_structure": "a calculated one from the Alexandria database"}, "values": {"filled_shells": {"Rh 4d": {"electrons_per_atom": 8.5, "centre_eV": -2.44, "lower_mark_eV": -4.3, "upper_mark_eV": -1.0}, "Pt 5d": {"electrons_per_atom": 9.0, "centre_eV": -3.63, "lower_mark_eV": -5.1, "upper_mark_eV": -1.7}, "Bi 6s": {"electrons_per_atom": 1.8, "centre_eV": -11.25, "lower_mark_eV": -12.3, "upper_mark_eV": -6.5}, "Bi 6p": {"electrons_per_atom": 3.1, "centre_eV": -3.31, "lower_mark_eV": -5.7, "upper_mark_eV": -0.7}}, "states_at_the_fermi_level_per_eV_per_atom": 0.67, "mean_states_per_eV_per_atom_in_ranges_from_the_fermi_level": {"−1.5 to 0 eV": 0.6, "−0.3 to 0 eV": 0.56, "0 to 0.3 eV": 0.58, "0 to 1.5 eV": 0.48}, "shares_at_the_fermi_level_percent": {"Bi 6p": 40, "Rh 4d": 39, "Pt 5d": 10, "Bi 6s": 7, "the rest": 5}, "states_at_the_fermi_level_per_eV_per_atom_of_its_element": {"Rh 4d": 0.92, "Pt 5d": 0.45, "Bi 6s": 0.078, "Bi 6p": 0.46}}, "ground_state": {"method": "r²SCAN", "program": "our DFT code", "energy_above_hull_meV_per_atom": 46, "magnetic_order": "none"}, "notes_on_the_results": {"notes": ["Within 1.5 eV of the Fermi level the density of states, per eV and atom and averaged over about 0.1 eV, is highest (1.00) at the lower end of that range. Within 1.5 eV of the Fermi level it is lowest (0.38) at +0.45 eV."]}, "run_times": {"this_property": ["Our DFT code, r²SCAN single point with density of states (14 atoms, 6×6×6 k-mesh, 11×11×11 k-mesh for the density of states): 3.7 min on 16 vCPUs (Intel Xeon)."]}}